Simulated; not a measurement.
{"formula": "Ca2Bi2Se5", "space_group": "P-3m1", "property": "point defect", "of": {"defect": "Se vacancy", "site": ["Se", "2d", "1/3", "2/3", 0.4147]}, "method": {"name": "HSE06 supercell at one k-point, with the atoms held where r²SCAN+rVV10 left them after a search in PBEsol, and corrected for its size", "program": "VASP 6.6.1, with our DFT code for the band gap and the permittivities, and pydefect 0.10.1 for the correction", "known_error": "Seven anion vacancies' levels were 0.5 eV from measured ones on average."}, "notes": ["Charges from +2 to −2 were calculated, in a supercell of 63 atoms whose images lie 11.0 Å apart. There, at one mean-value k-point, away from Γ, VASP relaxed 16 defect structures with PBEsol, and then, with r²SCAN+rVV10, the best at each charge that the defect held. A relaxation stops, often at its first step in the second functional, once it is predicted to gain under 4 meV more in the first or 8 meV in the second, and that gain is counted. One that runs out of steps may have up to 50 meV left. The size correction (after Kumagai and Oba) uses a static permittivity of 12 to 37 by axis. Of three sites it is on the one that is lowest at a charge of +2, by 0.91 and 1.55 eV in PBEsol. Its other charges were started only there, and on another site its levels may differ.", "Only the nearest neighbours are listed, so longer bonds may be left out.", "The remaining notes are on the crystal's structure and ground state.", "The ground state's two gaps alone don't show whether spin–orbit coupling has inverted the bands.", "Without spin–orbit coupling, the gap in r²SCAN+rVV10 of a compound of Pb, Bi or Po can be far wider than the real one, as it is in PbTe and Bi₂Te₃.", "With spin–orbit coupling a gap in r²SCAN+rVV10 is usually too narrow, unless the bands are inverted, so it needn't be nearer the real one than the gap without."], "caution": "Some of these results are doubtful; see the notes after them.", "structure": {"cell": {"a": 4.163, "c": 16.638}, "sites": [["Ca", "2d", "1/3", "2/3", 0.1027], ["Bi", "2c", 0, 0, 0.3227], ["Se", "1a", 0, 0, 0], ["Se", "2d", "1/3", "2/3", 0.4147], ["Se", "2d", "1/3", "2/3", 0.7955]], "relaxed_in": "r²SCAN+rVV10", "starting_structure": "a calculated one, made by putting other elements into a structure from the Materials Project or the Crystallography Open Database and relaxing it with the learned potential PET-OMat"}, "values": {"host_band_gap_eV": 1.44, "stable_charges": null, "transition_levels": [{"charges": "+2/0", "above_valence_band_eV": null, "below_conduction_band_eV": null}, {"charges": "0/-2", "above_valence_band_eV": null, "below_conduction_band_eV": null}]}, "ground_state": {"method": "r²SCAN+rVV10", "program": "our DFT code", "energy_above_hull_meV_per_atom": 15, "magnetic_order": "none"}, "notes_on_the_results": {"notes": ["VASP then ran HSE06 on six of the defect's structures and on the perfect cell, with the atoms held. Those are the states that were stable in r²SCAN or might become so, and the hybrid hasn't tested any other charge. The valence-band top is the perfect cell's highest level, moved by r²SCAN's step from its k-point to the true top, and the gap of 1.4 eV is HSE06's by our DFT code. These values leave out spin–orbit coupling, which narrows the ground state's gap by 0.69 eV.", "As the Fermi level rises through the gap, the defect's charge seems to go from +2 to 0, then −2. (+2/0) isn't settled: at a charge of +1, the study in r²SCAN, with self-interaction taken out, traps its electron, and the hybrid binds it less than that study does, and by under 0.6 eV if at all, on a structure from that study. Whatever that state's energy, the charges +2 and 0 cross 0.88 eV above the valence-band top and 0.56 eV below the conduction-band bottom. The charge of 0 may not be stable at all, since the state at a charge of +1 may lie lower. (0/−2) isn't settled, and came out 1.37 eV above the valence-band top and 0.07 eV below the conduction-band bottom. It takes more than one electron at once (negative U), and there the charge −1 lies 0.12 eV higher.", "Counting from the valence-band top, the study from r²SCAN+rVV10's energies, in the same gap, has (+2/+1) at 0.65 eV; (+1/0) at 0.77 eV; (0/−2) at 1.34 eV. That study's energy at a charge of +1 isn't plain r²SCAN's, whose self-interaction tends to spread a carrier. The trapped electron's energy is taken from its orbital, as calculated in the same structure without that carrier. Not all of that study's levels are settled.", "At a charge of +2, its 3 nearest Bi (at first 2.85 Å away) move about 0.2 Å outwards. At a charge of 0, its 3 nearest Bi (at first 2.85 Å away) move about 0.15 Å inwards. At a charge of −2, one Bi atom nearby moves 1.3 Å towards the site, and then has 2 Se at 2.86 to 3.34 Å and 2 Bi at 3.08 to 3.20 Å.", "With self-interaction taken out, the study in r²SCAN traps an electron 0.79 eV from the conduction-band bottom, at a charge of +1. Methods can differ by half an eV or more on such a carrier, even on one structure.", "That near the conduction-band bottom, and at so high a charge, (0/−2) may not lie in the gap at all, given the error of the correction for the cell's size.", "These further numbers aren't settled. A state at a charge of +1 isn't counted, since a carrier is bound less than in r²SCAN with its self-interaction taken out. If it is counted, then by HSE06's own states, at +2, +1, 0, −1 and −2, the metastable (+2/+1) lies 0.47 eV below the conduction-band bottom.", "The study in r²SCAN has these doubts, which the hybrid hasn't tested. With the Fermi level at the conduction-band bottom, Bi on Se's site and a distant vacancy of Bi together cost 1.1 eV less, so there this vacancy may turn into such a pair."]}, "run_times": {"this_property": ["Our DFT code, r²SCAN single point, 2 runs (9 atoms): 6 s (36 k-points) and 13 s (225 k-points) on 4 vCPUs (AMD EPYC).", "Our DFT code, r²SCAN single point with band energies, 2 runs (9 atoms, 36 k-points): 7 s (bands at 5 k-points) and 18 s (bands at 59 k-points) on 4 vCPUs (AMD EPYC).", "Our DFT code, HSE06 single point (9 atoms, 98 k-points): 47 s on 16 vCPUs (AMD EPYC).", "Our DFT code, r²SCAN single point with band energies (9 atoms, 98 k-points, bands at 4 k-points): 9 s on 4 vCPUs (AMD EPYC).", "Our DFT code, r²SCAN DFPT Γ-point phonons, permittivity and Born charges with their ground state (9 atoms, 144 k-points, further k-points of its own for the field's response): 55 s on 16 vCPUs (AMD EPYC).", "pydefect, finite-size charge corrections, 29 runs: 2 to 5 s each on 4 vCPUs, summing to 1.7 min.", "Its runs, timed or not, include those on the perfect crystal, and the semilocal search for the defect's structures."]}}